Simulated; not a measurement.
{"formula": "DyCuSn", "space_group": "P6_3/mmc", "property": "orbital make-up of the electronic states", "method": {"name": "r²SCAN, with Löwdin's projections of the states", "program": "our DFT code", "known_error": "In our tests on 61 crystals, our DFT code and VASP agreed within 0.05 eV on a centre and 1 point on a share nine times in ten, but another choice of orbitals often changes a share by 10 to 60% of itself, and typically moves a centre by 0.1 eV, or by 0.3 for an early metal's d and 0.7 for a metal's p."}, "notes": ["Our DFT code projects the states on free atoms' orbitals, made orthogonal by Löwdin's method, and our own script averages over energy, so counts and shares are approximate.", "A shell's centre is the mean energy of the middle 80% of its filled states, over all its element's atoms, and its marks are the means around their 10% and 90% points. Its count includes its share of the bonds, so a formally empty shell has one too.", "Energies are from the Fermi level, and states are counted down to −12 eV, or −17 for Dy 5d, Sn 5s and Sn 5p. A shell may have gaps between its marks, so its centre is a mean and needn't be a level. Weight in a distant band can pull a mark far out, and the centre too.", "Densities of states are of both spins, and are converged to about 5%, except beside narrow peaks and in dips. Those at the Fermi level are averaged over about 0.1 eV, so beside a steep edge they take in its tail.", "The rest of the states lies in shells that aren't named, such as most elements' outer s, or in no orbital, as between the atoms. Most metals' empty p shells aren't projected on, so their neighbours' counts and shares take in part of that weight.", "The d shell of Dy is wide enough to take in part of the neighbours' states, so its weight in the filled states and at the Fermi level can be too high.", "These states are calculated without spin–orbit coupling, which would split Sn 5p.", "The remaining notes are on the crystal's structure and ground state.", "A real form can lie above another if it is made at high pressure or temperature. DFT can also misrank two forms, as r²SCAN puts rutile above anatase, and hcp Co above bcc.", "Dy is calculated as trivalent, with its 4f electrons held in the core, so their moment and levels are left out. Its PAW file is pslibrary's, regenerated with an added f projector that was set by agreement with VASP.", "The ground state's values with spin–orbit coupling are our DFT code's without it, plus the changes that VASP finds in r²SCAN, since our DFT code can't add it with our PAW files that hold 4f electrons in the core."], "values": {"filled_shells": {"Dy 5d": {"electrons_per_atom": 2.2, "centre_eV": -2.48, "lower_mark_eV": -6.8, "upper_mark_eV": -0.5}, "Cu 3d": {"electrons_per_atom": 9.7, "centre_eV": -3.24, "lower_mark_eV": -3.9, "upper_mark_eV": -2.4}, "Sn 5s": {"electrons_per_atom": 1.3, "centre_eV": -7.99, "lower_mark_eV": -9.0, "upper_mark_eV": -4.5}, "Sn 5p": {"electrons_per_atom": 3.3, "centre_eV": -2.6, "lower_mark_eV": -4.8, "upper_mark_eV": -0.8}}, "states_at_the_fermi_level_per_eV_per_atom": 0.27, "mean_states_per_eV_per_atom_in_ranges_from_the_fermi_level": {"−1.5 to 0 eV": 0.52, "−0.3 to 0 eV": 0.23, "0 to 0.3 eV": 0.36, "0 to 1.5 eV": 0.43}, "shares_at_the_fermi_level_percent": {"Dy 5d": 64, "Sn 5p": 17, "Cu 3d": 10, "Sn 5s": 1, "the rest": 8}, "states_at_the_fermi_level_per_eV_per_atom_of_its_element": {"Dy 5d": 0.53, "Cu 3d": 0.081, "Sn 5s": 0.007, "Sn 5p": 0.14}}, "structure": {"cell": {"a": 4.466, "c": 7.507}, "sites": [["Dy", "2a", 0, 0, 0], ["Cu", "2c", "1/3", "2/3", 0.25], ["Sn", "2d", "1/3", "2/3", 0.75]], "relaxed_in": "r²SCAN", "starting_structure": "a calculated one from the Materials Project"}, "ground_state": {"method": "r²SCAN", "program": "our DFT code", "energy_above_hull_meV_per_atom": 52, "magnetic_order_without_4f_moments": "none"}, "notes_on_the_results": {"notes": ["Within 1.5 eV of the Fermi level the density of states, per eV and atom and averaged over about 0.1 eV, is highest (0.74) at −0.65 eV. Within 1.5 eV of the Fermi level it is lowest (0.22) at −0.25 eV.", "The remaining notes are on the crystal's structure and ground state.", "The crystal lies 52 meV per atom above another structure of this formula, one from the Materials Project in space group P6_3mc."]}, "run_times": {"this_property": ["Our DFT code, r²SCAN single point with density of states (6 atoms, 405 k-points, 2,601-point k-mesh for the density of states): 26 s on 4 vCPUs (AMD EPYC)."]}}